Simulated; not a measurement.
{"formula": "Ca5Al6O14", "space_group": "Cmc2_1", "property": "vacancy", "of": {"defect": "Al vacancy", "site": ["Al", "4a", 0, 0.201, 0.3018], "charge": 0}, "method": {"name": "r²SCAN supercell, relaxed in a fixed cell", "program": "dft", "known_error": "In 25 pure metals the vacancy's energy was 0.3 eV from the measured one on average and up to 1.1 eV off, and five vacancies other than O's in compounds with a gap were 0.2 to 1.1 eV too low; no alloy or metallic compound was checked, and of magnetic compounds only two oxides, whose O vacancies were 0.3 and 0.9 eV too high."}, "notes": ["It is in a supercell of 100 atoms that repeats every 11.0 Å.", "In the compound the chemical potential of Al is at most its element's, and wherever it is lower, the vacancy costs less by as much.", "Only the neutral defect was calculated, though in a crystal with a gap a charged one may cost less.", "An element's sites are numbered in the order in which the structure lists them.", "The remaining notes are on the crystal's structure and ground state.", "The gap in r²SCAN is typically 20 to 30% too narrow, by our tests."], "caution": "Some of these results are doubtful; see the notes after them.", "structure": {"cell": {"a": 11.265, "b": 10.978, "c": 10.284}, "sites": [["Ca", "4a", 0, 0.0246, 0], ["Ca", "8b", 0.1417, 0.3182, 0.0423], ["Ca", "8b", 0.1586, 0.3936, 0.4917], ["Al", "4a", 0, 0.201, 0.3018], ["Al", "4a", 0, 0.4988, 0.7784], ["Al", "8b", 0.1434, 0.1459, 0.7325], ["Al", "8b", 0.2442, 0.0985, 0.2657], ["O", "4a", 0, 0.1272, 0.6737], ["O", "4a", 0, 0.1987, 0.1328], ["O", "4a", 0, 0.3544, 0.3527], ["O", "4a", 0, 0.4929, 0.1093], ["O", "8b", 0.1271, 0.4358, 0.8562], ["O", "8b", 0.1263, 0.1317, 0.3702], ["O", "8b", 0.1593, 0.1488, 0.9015], ["O", "8b", 0.2152, 0.2766, 0.6656], ["O", "8b", 0.2261, 0.0249, 0.6565]], "relaxed_in": "r²SCAN", "starting_structure": "a measured one from the Crystallography Open Database"}, "values": {"formation_energy_with_its_atom_put_in_its_element_eV": 12.03, "the_same_with_no_atom_moved_eV": 13.44, "element_as": "fcc Al (space group Fm-3m)", "change_of_net_moment_muB": 1.0}, "ground_state": {"method": "r²SCAN", "program": "dft", "energy_above_hull_meV_per_atom": 0, "magnetic_order": "none"}, "notes_on_the_results": {"notes": ["Of the sites that DFT relaxed, the cheapest is Al1.", "Relaxing moves the nearest atoms: 4 O by between 0.53 Å inwards and 0.53 Å outwards. The distances that shorten by 0.4 Å or more, to under 3.6 Å, are 1 Ca–O from 3.16 to 2.33 Å, 1 O–O from 2.92 to 1.35 Å, 1 Ca–O from 3.20 to 2.48 Å, 1 Al–Ca from 4.10 to 3.48 Å, 1 Ca–O from 3.59 to 3.07 Å, 1 Al–O from 3.26 to 2.52 Å and 8 more, which may include new bonds. One further Ca atom moves by 0.7 Å.", "The crystal's gap in r²SCAN is 4.99 eV, and the vacancy leaves 2.0 electrons in it, about 0.4 eV above the valence band, and 1.0 empty states in it, about 1.5 eV above the valence band. Further filled levels lie up to about 0.3 eV above the valence band.", "Many real oxides, nitrides and halides trap a hole on one or two anions beside a cation's vacancy, and a functional without exact exchange tends to spread it. So such a vacancy's empty levels may lie much deeper in the gap, and nothing here shows that it is a shallow acceptor.", "A learned potential (PET-OMat) gave DFT its first guesses. It also pushed the atoms around this vacancy to look for other minima, and found two low ones. One of those led DFT to the form that counts. Such a search can miss a still lower one. 12 further starting structures for DFT, on three of the sites, had a new bond between two of the vacancy's anions. Those gave no clearly lower form. Also relaxed: Al1 from its first guess, 0.21 eV higher (its largest move is O's 0.94 Å, its shortest new contact is O–O at 1.47 Å and its highest filled level lies about 0.5 eV above the valence band); Al4 from its first guess, 0.39 eV higher (its largest move is O's 0.79 Å, its shortest new contact is O–O at 1.50 Å and its highest filled level lies about 0.5 eV above the valence band); Al4 from a pushed guess, 0.45 eV higher (its largest move is O's 0.99 Å, its shortest new contact is O–O at 1.49 Å and its highest filled level lies about 0.4 eV above the valence band); Al2 from a pushed guess, 0.57 eV higher; Al4 from another pushed guess, 0.61 eV higher; Al2 from a starting structure with bonded anions, 0.67 eV higher; Al4 from another pushed guess, 0.79 eV higher; Al2 from its first guess, 0.97 eV higher; Al1 from a starting structure with bonded anions, 1.06 eV higher; Al4 from a starting structure with bonded anions, 1.10 eV higher; Al4 from a starting structure with bonded anions, 1.53 eV higher; Al2 from a starting structure with bonded anions, 1.54 eV higher; and 2 more. A further site was relaxed only with that potential, which can't rule out Al3."]}, "run_times": {"this_property": ["The learned potential PET-OMat, relaxations of a supercell with a vacancy (99 atoms, 4 defect positions): 2.4 min on 16 vCPUs (AMD EPYC).", "r²SCAN relaxation in a fixed cell, 51 runs (9 k-points): from 44 s (99 atoms, 5 steps) to 4.0 min (99 atoms, spin-polarised, 12 steps) on 16 vCPUs (AMD EPYC), summing to 1.7 h.", "r²SCAN single point, 53 runs: from 17 s (50 atoms, 32 k-points) to 2.5 min (99 atoms, 9 k-points, spin-polarised) on 16 vCPUs (AMD EPYC), summing to 68 min.", "r²SCAN single point (50 atoms, 18 k-points): 28 s on 4 vCPUs (AMD EPYC).", "Together these used 46 vCPU-hours.", "Its runs, timed or not, include those on the perfect crystal, but not any shared ones behind its element's energy."]}}